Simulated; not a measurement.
{"formula": "MnFe7", "space_group": "I4/mmm", "property": "Raman spectrum", "method": {"name": "harmonic modes at Γ, from force constants by displacements in r²SCAN", "program": "The DFT code, with our own scripts for the modes and their symmetries", "known_error": "In our tests on 8 metals, half of 23 measured Raman lines were met within 2.1%, but three were 13 to 15% off."}, "notes": ["The lines' areas aren't calculated.", "Scattering by magnons is left out.", "The k-points can move a metal's low modes far: in our tests a denser mesh raised one by half in one metal, and made a large imaginary one real in another.", "The remaining notes are on the crystal's structure and ground state.", "r²SCAN puts the magnetic metals Cr, Fe and Co too low in energy beside many of their compounds, so one that has been made can seem unstable, most of all where that element is among its competing phases.", "r²SCAN can give a metal moments that are too large, or that the real one lacks, and can choose the wrong order."], "caution": "Some of these results are doubtful; see the notes after them.", "structure": {"cell": {"a": 4.098, "c": 11.614}, "sites": [["Mn", "2a", 0, 0, 0], ["Fe", "2b", 0, 0, 0.5], ["Fe", "4e", 0, 0, 0.2483], ["Fe", "8g", 0, 0.5, 0.1295]], "relaxed_in": "r²SCAN", "starting_structure": "a calculated one from the Alexandria database"}, "values": {"lines_allowed_by_symmetry": 6, "strongest_line_cm-1": null, "strongest_line_percent_of_area": null, "strongest_line_efficiency_1e-9_per_cm_per_sr": null, "total_efficiency_1e-9_per_cm_per_sr": null, "lines": [{"frequency_cm-1": 156, "symmetry": "Eg", "kinetic_energy_and_motion": "Fe 100%"}, {"frequency_cm-1": 203, "symmetry": "Eg", "kinetic_energy_and_motion": "Fe 100%"}, {"frequency_cm-1": 206, "symmetry": "B1g", "kinetic_energy_and_motion": "Fe 100%"}, {"frequency_cm-1": 219, "symmetry": "A1g", "kinetic_energy_and_motion": "Fe 100%"}, {"frequency_cm-1": 232, "symmetry": "A1g", "kinetic_energy_and_motion": "Fe 100%"}, {"frequency_cm-1": 266, "symmetry": "Eg", "kinetic_energy_and_motion": "Fe 100%"}], "optical_modes_by_where_symmetry_allows_them": {"Raman": "2A1g + B1g + 3Eg", "infrared": "3A2u + 4Eu", "neither Raman nor infrared": "B2u"}}, "ground_state": {"method": "r²SCAN", "program": "dft", "energy_above_hull_meV_per_atom": 59, "magnetic_order": "ferromagnetic"}, "notes_on_the_results": {"notes": ["In r²SCAN the crystal has no gap, so any laser would be in resonance.", "A separate calculation of its harmonic spectrum, by frozen waves, found no imaginary mode at its own wavevectors."]}, "run_times": {"this_property": ["r²SCAN finite-difference Γ-point phonons with their ground state (8 atoms, 864 k-points, spin-polarised): 10 min on 16 vCPUs (Intel Xeon)."]}}